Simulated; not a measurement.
{"film": "amorphous In–Zn oxide (In:Zn = 5:1)", "defect": "an oxygen vacancy", "method": "Plane-wave PAW DFT in VASP 6.6.1, with the potentials In_d, Ga_d_GW, Zn, O and H, at 450 eV, in a periodic amorphous cell of about 72 metal atoms, made self-consistent at the one k-point (¼, ¼, ¼). Each run begins with a rough one in PBEsol, which in a charged cell gives a BRMIX warning, as it starts from neutral atoms. Every run is a single point at a structure that r²SCAN relaxed in our DFT code, in a cell that a learned potential had quenched. A defect's structure is a minimum from a search about one site. It needn't be the lowest there, nor its charge the stable one. The cell has one defect for about 100 O, and a uniform background cancels any charge. Its O are matched to the perfect film's by the least movement, which also names any vacant site, and a distance from the defect is from the nearest of that site and its H. The O K edge is the absorption of X-rays by one O's 1s electron, in the dipole approximation, as the mean of three polarisations. The cell is made self-consistent, without spin, with a whole 1s electron or half of one taken from that O and from the cell, in the meta-GGA r²SCAN or LAK. With that density held, the empty levels are found at four special k-points. A line's energy is its level, plus the cost in total energy of the whole hole in the same functional, plus one constant for each method, which puts crystalline ZnO's highest peak at 537.6 eV, the median of seven published spectra, which span 1.1 eV. Lines are Gaussians, 1 eV wide at half height, and there are no vibrations or excitations of a second electron. Everything is for 528 to 548 eV. The edge is where the cross-section first reaches 0.25 Mb, the mean energy is weighted by it, and a peak is a maximum that stands out by 3% of the highest. An initial-state shift is the depth of r²SCAN's 1s level with no hole, less the mean in the perfect cell. For that, the levels of the half of the atoms that lie furthest from the defect are aligned with the perfect cell's. The O is the hydroxyl's, or at a vacancy the one within 4 Å whose level the vacancy changes most, up or down. It's compared with the O at the same site of the perfect film. A film's spectrum would be the mean over all its O. In, Ga and Zn count as bonded to O within 2.65, 2.35 and 2.5 Å, and to H within 2.45, 2.2 and 2.25, and H to O within 1.3.", "film's_making": "The film is modelled by 7 cubic, periodic and stoichiometric cells of 174 atoms, with no surface and no hydrogen of their own. A learned potential cooled each from a melt, at 30 K/ps from 1,900 to 700 K, at no pressure. Most compositions were cooled more slowly, but those like this one then tend to crystallise. 1 more of this film's cells was dropped for beginning to crystallise. r²SCAN relaxed the cells to zero pressure, though a cube keeps a shear stress of about 1 GPa, and aged them: it put a vacancy (neutral, and +2) or a proton at each O, or a hydride beside each metal atom, relaxed, undid that and relaxed again, and kept any form that was over 0.04 eV lower with no O–O or metal–metal bond. A wider search can still find lower ones. A sputtered or ALD film isn't made so, and its structure may differ.", "known_errors": "At three sites in r²SCAN with a whole hole, a 3×3×3 mesh in place of the four k-points changed the cross-section by 1% on average, and moved the edge and peaks by at most 0.1 eV, though a faint peak can come or go. No larger cell was tried, and no second code has repeated a spectrum.", "lab_check": "Six measured peaks of crystalline β-Ga₂O₃, In₂O₃ and Mg(OH)₂ were compared with our nearest ones. On the scale that we had fixed beforehand, from the highest peaks of ZnO and MgO, r²SCAN's with a whole hole were 1.0 eV off on average, or 30% of the peaks' spacing, which misses our bar of 15%. That matched different peaks of MgO, so after seeing the spectra we set the scale here on ZnO alone. On it the miss is 0.5 eV (15%) with a whole hole in either functional, which is no fresh test. Half a hole does as well on the oxides, but gives no separate first peak in the hydroxide. The heights weren't checked, and we found no measured spectrum of a film like these or of a defect.", "series": "O K edges: oxygen vacancies in amorphous In–Zn oxide (In:Zn = 5:1)", "cell": {"name": "cell 4, site 123", "atoms_with_no_defect": "In60 Zn12 O102", "side_Å": 13.25, "film's_density_g/cm³": 6.63}, "charge": "0", "metals_about_the_vacant_site_in_the_perfect_film": "In4", "atoms_within_4_Å_of_the_defect_or_described_below,_by_their_numbers_in_this_cell,_xyz_in_Å": "the vacant site: 0.00 0.00 0.00; In 34: 1.45 -0.41 1.16; In 53: -0.29 1.83 0.58; In 47: -0.95 -0.52 -2.00; O 77: -1.68 1.38 -1.04; In 58: -1.82 -1.10 1.19; O 88: 0.28 -2.07 1.66; O 156: -1.31 0.71 2.25; O 134: -2.36 -1.44 -0.75; O 85: 2.73 -0.95 -0.42; O 86: 0.21 -2.22 -2.37; O 138: 1.77 1.20 2.49; O 164: 0.19 0.83 -3.21; O 153: 0.64 3.27 -0.92; In 30: -0.77 2.64 -2.60; In 45: 2.29 -2.44 -1.87", "about_this_form": ["In r²SCAN this form's highest filled level lies over the conduction edge or within 0.3 eV of it, so in a larger cell the band may take its electrons."], "O": "atom 77", "is": "the most changed O within 4 Å", "neighbours_(and_how_many_O_each_metal_has)": "In at 2.17 Å (6 O), In at 2.18 Å (4 O), In at 2.21 Å (6 O), In at 2.25 Å (5 O)", "from_the_defect_Å": 2.41, "in_the_perfect_film": "In at 2.10 Å (6 O), In at 2.15 Å (5 O), In at 2.15 Å (6 O), In at 2.34 Å (6 O)", "moved_from_there_Å": 0.22, "initial-state_shift_in_r²SCAN_eV": 0.62, "of_which_the_change_from_the_perfect_film_eV": 0.41, "absorption_in_the_perfect_film": {"cross-section_in_Mb_at_every_0.5_eV_from_528_eV": {"r²SCAN, whole hole": "0.00 0.00 0.00 0.00 0.00 0.02 0.07 0.16 0.29 0.51 0.82 1.01 1.15 1.14 0.82 0.55 0.48 0.54 0.61 0.66 0.71 0.74 0.71 0.67 0.69 0.70 0.63 0.53 0.45 0.36 0.27 0.22 0.21 0.23 0.27 0.28 0.28 0.28 0.29 0.29 0.28", "r²SCAN, half a hole": "0.00 0.00 0.00 0.01 0.02 0.06 0.13 0.20 0.32 0.53 0.74 0.98 1.25 1.24 0.95 0.68 0.60 0.63 0.71 0.77 0.83 0.87 0.85 0.88 0.94 0.90 0.79 0.69 0.58 0.44 0.32 0.27 0.29 0.32 0.32 0.32 0.32 0.32 0.32 0.31 0.29", "LAK, whole hole": "0.00 0.00 0.00 0.00 0.00 0.02 0.08 0.17 0.28 0.50 0.80 0.96 1.10 1.12 0.85 0.57 0.47 0.52 0.59 0.63 0.66 0.69 0.67 0.63 0.65 0.67 0.62 0.52 0.45 0.37 0.27 0.22 0.21 0.23 0.27 0.28 0.27 0.28 0.29 0.29 0.27"}, "peaks_in_eV_(and_Mb)": {"r²SCAN, whole hole": "534.2 (1.19), 538.5 (0.74), 540.3 (0.71)", "r²SCAN, half a hole": "534.2 (1.29), 540.1 (0.94)", "LAK, whole hole": "534.3 (1.14), 538.6 (0.69), 540.4 (0.67)"}, "edge_eV": {"r²SCAN, whole hole": 531.85, "r²SCAN, half a hole": 531.74, "LAK, whole hole": 531.87}, "mean_energy_eV": {"r²SCAN, whole hole": 538.17, "r²SCAN, half a hole": 538.34, "LAK, whole hole": 538.19}}, "absorption_with_the_defect": {"cross-section_in_Mb_at_every_0.5_eV_from_528_eV": {"r²SCAN, whole hole": "0.00 0.00 0.00 0.00 0.01 0.05 0.14 0.29 0.42 0.59 0.81 0.99 1.14 1.19 0.93 0.57 0.44 0.52 0.64 0.72 0.69 0.64 0.66 0.61 0.54 0.54 0.51 0.42 0.34 0.27 0.23 0.21 0.22 0.22 0.25 0.28 0.28 0.30 0.35 0.37 0.37", "r²SCAN, half a hole": "0.00 0.00 0.00 0.01 0.06 0.14 0.24 0.36 0.48 0.61 0.77 1.03 1.30 1.36 1.01 0.66 0.61 0.70 0.83 0.88 0.81 0.83 0.83 0.76 0.74 0.72 0.62 0.51 0.40 0.31 0.26 0.26 0.26 0.28 0.30 0.30 0.32 0.36 0.39 0.39 0.38", "LAK, whole hole": "0.00 0.00 0.00 0.00 0.01 0.05 0.15 0.29 0.41 0.58 0.79 0.98 1.13 1.16 0.90 0.56 0.44 0.51 0.62 0.68 0.64 0.59 0.62 0.58 0.52 0.52 0.50 0.41 0.33 0.27 0.22 0.21 0.22 0.22 0.26 0.28 0.28 0.30 0.34 0.36 0.36"}, "peaks_in_eV_(and_Mb)": {"r²SCAN, whole hole": "534.3 (1.21), 537.6 (0.72)", "r²SCAN, half a hole": "534.3 (1.39), 537.4 (0.88)", "LAK, whole hole": "534.3 (1.18), 537.5 (0.68)"}, "edge_eV": {"r²SCAN, whole hole": 531.38, "r²SCAN, half a hole": 531.03, "LAK, whole hole": 531.35}, "mean_energy_eV": {"r²SCAN, whole hole": 537.95, "r²SCAN, half a hole": 537.96, "LAK, whole hole": 537.95}}, "change_from_the_perfect_film_eV": {"edge": {"r²SCAN, whole hole": -0.47, "r²SCAN, half a hole": -0.71, "LAK, whole hole": -0.52}, "mean energy": {"r²SCAN, whole hole": -0.22, "r²SCAN, half a hole": -0.38, "LAK, whole hole": -0.24}}, "run_times": ["r²SCAN ground state, with core levels and field gradients, in VASP, 2 runs (173 to 174 atoms): 490 to 573 s each on 16 vCPUs (Intel Xeon).", "r²SCAN single point with a core hole, and its absorption at that density, in VASP, 2 runs (173 to 174 atoms): 1,358 to 2,684 s each on 16 vCPUs (AMD EPYC).", "r²SCAN single point with half a core hole, and its absorption at that density, in VASP, 2 runs (173 to 174 atoms): 1,668 to 1,897 s each on 16 vCPUs (Intel Xeon).", "LAK single point with a core hole, and its absorption at that density, in VASP, 2 runs (173 to 174 atoms): 2,299 to 2,702 s each on 16 vCPUs (AMD EPYC).", "LAK ground state, with core levels and field gradients, in VASP, 2 runs (173 to 174 atoms): 756 to 922 s each on 16 vCPUs (AMD EPYC, Intel Xeon)."]}